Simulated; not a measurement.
{"formula": "Sr2In5Sn", "space_group": "I4mm", "property": "electric field gradients and quadrupole couplings", "method": {"name": "r²SCAN", "program": "dft", "known_error": "In our tests on 74 crystals, 83 quadrupole couplings of various elements lay typically 10% from the measured ones, and within 25% four times in five, though small ones can be far off."}, "notes": ["The gradients are for atoms at rest. Vzz is the tensor's principal value of largest size. A coupling is the size of eQVzz/h, for the isotope's tabulated quadrupole moment Q (Stone, IAEA, INDC(NDS)-0833, 2021). A site's number counts its element's sites in the structure's order.", "Spin–orbit coupling is left out, which can move the gradients at and beside In and Sn. In our tests it moved some heavy elements' by next to nothing, and Bi's in Bi₂Se₃ by over half."], "caution": "Some of these results are doubtful; see the notes after them.", "values": {"sites": {"Sr": {"Vzz_1e21_V_per_m2": 0.45, "asymmetry": 0.58, "isotope": "87Sr", "quadrupole_coupling_size_MHz": 3.32, "highest_NQR_line_MHz": 0.538}, "In1": {"Vzz_1e21_V_per_m2": 13.8, "asymmetry": 0.0, "Vzz_axis": "along c", "isotope": "115In", "quadrupole_coupling_size_MHz": 258, "highest_NQR_line_MHz": 43.0}, "In2": {"Vzz_1e21_V_per_m2": 3.88, "asymmetry": 0.7, "Vzz_axis": "at 69° to its shortest bond (to In)", "isotope": "115In", "quadrupole_coupling_size_MHz": 72.5, "highest_NQR_line_MHz": 11.6}, "Sn": {"Vzz_1e21_V_per_m2": 11.7, "asymmetry": 0.0}}}, "structure": {"cell": {"a": 6.553, "c": 11.15}, "sites": [["Sr", "4b", 0, 0.5, 0], ["In", "2a", 0, 0, 0.0945], ["In", "8c", 0.2284, 0.2284, 0.7479], ["Sn", "2a", 0, 0, 0.4068]], "relaxed_in": "r²SCAN", "starting_structure": "a calculated one from the Alexandria database"}, "ground_state": {"method": "r²SCAN", "program": "dft", "energy_above_hull_meV_per_atom": 54, "magnetic_order": "none"}, "notes_on_the_results": {"notes": ["At In2, a coarser mesh of k-points changes the gradient by 5%.", "By Löwdin's projections, In1's p orbital along the axis of Vzz holds 0.57 electrons, and the two across it 0.76 each on average; In2's p orbital along the axis of Vzz holds 0.62 electrons, and the two across it 0.66 each on average. These counts move charge from anions to cations, so they compare only between sites with like neighbours, and to about 0.03 electron. In our tests an imbalance of under 0.2 electron followed the gradient poorly.", "At Sr and Sn, a coarser mesh of k-points may change the gradient by up to a quarter, or by 0.04 × 10²¹ V/m² where it is small."]}, "run_times": {"this_property": ["r²SCAN single point with electric field gradients (8 atoms, 2,025 k-points): 28 s on 16 vCPUs (AMD EPYC).", "r²SCAN single point with electric field gradients (8 atoms, 800 k-points): 44 s on 4 vCPUs (AMD EPYC).", "r²SCAN single point (8 atoms, 432 k-points): 36 s on 4 vCPUs (AMD EPYC).", "Together these used 13 vCPU-minutes."]}}